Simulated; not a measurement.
{"formula": "Ti3AlC2", "space_group": "P6_3/mmc", "property": "sound speeds, the Debye temperature, and rough estimates of the thermal conductivity", "method": {"name": "Christoffel's equation for sound, starting from the crystal as relaxed in vdW-DF-cx", "program": "VASP 6.6.1", "run_in": "vdW-DF-cx", "by_quantity": ["Debye temperature, longitudinal speed of sound, transverse speed of sound: vdW-DF-cx, from the elastic constants"], "in_general": "The elastic constants, from strained cells in the ground state's own method, give the speeds and the Debye temperature. Cahill's model gives the conductivity of a glass, and Slack's formula a rough one for the crystal, with no scattering calculated and the anharmonicity guessed from Poisson's ratio. In our test on 51 measured crystals, with r²SCAN's elastic constants, Slack's was typically off by a factor of 2.6, either way. The ground state's own program gives the stresses. Our own scripts fit the elastic constants to them, and apply the published formulas."}, "values": {"longitudinal_sound_speed_of_a_polycrystal_in_km/s": 8.93, "shear_sound_speed_of_a_polycrystal_in_km/s": 5.56, "Debye_mean_of_the_sound_speeds_in_km/s": 6.12, "highest_sound_speed_in_any_direction_in_km/s": 9.26, "lowest_sound_speed_in_any_direction_in_km/s": 5.4, "acoustic_impedance_of_a_polycrystal_in_MRayl": 38.5, "Debye_temperature_from_the_elastic_constants_in_K": 785, "least_lattice_thermal_conductivity_at_300_K_by_Cahill's_model_in_W/(m_K)": 1.47, "lattice_thermal_conductivity_at_300_K_by_Slack's_formula_in_W/(m_K)": null}, "structure": {"cell": {"a": 3.058, "c": 18.534}, "sites": [["Ti", "2a", 0, 0, 0], ["Ti", "4f", "1/3", "2/3", 0.127], ["Al", "2b", 0, 0, 0.25], ["C", "4f", "1/3", "2/3", 0.5692]], "relaxed_in": "vdW-DF-cx", "starting_structure": "a calculated one from the Materials Project"}, "notes_on_the_results": {"notes": ["Sound, from the elastic constants by VASP's vdW-DF-cx: in a polycrystal 8.93 km/s lengthwise and 5.56 in shear, from a bulk modulus of 166 GPa, a shear modulus of 133 GPa and a density of 4.31 g/cm³. Its acoustic impedance is 38.5 MRayl.", "The three waves' speeds in km/s are 9.26, 5.80 and 5.40 along a; 8.43, 5.40 and 5.40 along c. Over all directions they range from 5.40 to 9.26.", "Debye temperature: 785 K, from a mean speed of 6.12 km/s, which is over the single crystal's directions and weights the slowest waves most.", "Cahill's model gives 1.47 W/(m K) at 300 K for the conductivity that its lattice would have as a glass, which is roughly the least that it could have.", "In vdW-DF-cx it is a metal, whose electrons carry and scatter heat, so Slack's estimate is left out."]}, "run_times": {"this_calculation": ["The learned potential PET-OMat, finite-difference Hessian to precondition DFT's relaxation, 4 runs (12 atoms): 5 s each on 4 vCPUs (AMD EPYC), summing to 20 s.", "VASP, vdW-DF-cx relaxation in a fixed cell for the elastic constants, 4 runs (12 atoms, 1,444 k-points, 3 steps): 9.3 to 35 min each on 16 vCPUs, summing to 77 min.", "Together these used 21 vCPU-hours."]}}